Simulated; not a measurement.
{"formula": "C8H6ClI", "space_group": "P1", "property": "Bader charges", "method": {"name": "r²SCAN+rVV10, with Bader's analysis of the density", "program": "our DFT code", "known_error": "In our tests on over 100 crystals, our DFT code's and VASP's mean charges of an element differed by 0.01 e in the median, and by about 0.3 e at most, in perchlorates, where our DFT code's match a calculation with all the electrons."}, "notes": ["Sites are numbered by element in the order of the structure's list, and are given only where an element's atoms differ by 0.05 e or more.", "A Bader charge is not an oxidation state: in a salt it's usually smaller, and in an alloy it also counts how the atoms share the space.", "Our own script averages the atoms' charges, and gives any maximum of the density on a bond between two like atoms of a non-metal or metalloid to those atoms.", "The values leave out spin–orbit coupling.", "The remaining notes are on the crystal's structure and ground state.", "In a crystal of molecules, the gap in r²SCAN+rVV10 was typically 35 to 45% narrower than by G₀W₀ in our tests."], "values": {"mean_charges_e": {"C": -0.04, "H": 0.07, "I": 0.12, "Cl": -0.26}, "charges_of_unlike_sites_e": {"C1": -0.33, "C2": -0.02, "C3": -0.03, "C4": 0.01, "C5": 0.0, "C6": -0.03, "C7": 0.02, "C8": -0.33, "C9": 0.01, "C10": 0.03, "C11": 0.01, "C12": 0.03, "C13": 0.02, "C14": -0.03, "C15": -0.03, "C16": 0.0, "C17": -0.33, "C18": 0.02, "C19": -0.03, "C20": 0.01, "C21": 0.01, "C22": -0.02, "C23": 0.0, "C24": -0.03, "C25": 0.01, "C26": 0.03, "C27": -0.33, "C28": 0.03, "C29": 0.02, "C30": 0.01, "C31": 0.03, "C32": 0.01}, "mean_basin_volumes_Å3": {"C": 11.1, "H": 6.3, "I": 44.6, "Cl": 29.6}}, "structure": {"cell": {"a": 7.179, "b": 7.216, "c": 15.743, "alpha": 91.79, "beta": 92.43, "gamma": 100.28}, "sites": [["C", "1a", 0, 0, 0], ["C", "1a", 0.0038, 0.3545, 0.1029], ["C", "1a", 0.0037, 0.9284, 0.6407], ["C", "1a", 0.0298, 0.9809, 0.4669], ["C", "1a", 0.1681, 0.9, 0.6011], ["C", "1a", 0.1776, 0.9261, 0.5135], ["C", "1a", 0.3307, 0.8497, 0.648], ["C", "1a", 0.3573, 0.8669, 0.7326], ["C", "1a", 0.3683, 0.3736, 0.5747], ["C", "1a", 0.3758, 0.9554, 0.2285], ["C", "1a", 0.3949, 0.9734, 0.1415], ["C", "1a", 0.3928, 0.4569, 0.4965], ["C", "1a", 0.4062, 0.794, 0.2684], ["C", "1a", 0.4467, 0.8274, 0.0941], ["C", "1a", 0.4569, 0.6484, 0.2202], ["C", "1a", 0.477, 0.6618, 0.1324], ["C", "1a", 0.4993, 0.4771, -0.0003], ["C", "1a", 0.523, 0.5012, 0.0841], ["C", "1a", 0.5255, 0.371, 0.6283], ["C", "1a", 0.5714, 0.5377, 0.4715], ["C", "1a", 0.7081, 0.4502, 0.605], ["C", "1a", 0.7276, 0.5335, 0.526], ["C", "1a", 0.8375, 0.3154, 0.2596], ["C", "1a", 0.842, 0.1578, 0.2074], ["C", "1a", 0.8548, 0.9822, 0.5949], ["C", "1a", 0.8786, 0.4441, 0.6579], ["C", "1a", 0.8803, 0.369, 0.7342], ["C", "1a", 0.8688, 1.0068, 0.508], ["C", "1a", 0.9184, 0.4915, 0.2325], ["C", "1a", 0.925, 0.174, 0.1283], ["C", "1a", 0.93, 0.0028, 0.0771], ["C", "1a", 1.0017, 0.5128, 0.1545], ["H", "1a", 0.0568, 0.1241, 0.9661], ["H", "1a", 0.066, 0.6512, 0.1349], ["H", "1a", 0.0699, 0.3732, 0.0424], ["H", "1a", 0.0402, 1.0049, 0.3996], ["H", "1a", 0.2609, 0.9181, 0.7748], ["H", "1a", 0.2281, 0.31, 0.5928], ["H", "1a", 0.3042, 0.9063, 0.4819], ["H", "1a", 0.3713, 0.1007, 0.1115], ["H", "1a", 0.3887, 0.7821, 0.3361], ["H", "1a", 0.4358, 0.8, 0.6097], ["H", "1a", 0.4662, 0.8446, 0.0268], ["H", "1a", 0.4456, 0.5743, 0.9581], ["H", "1a", 0.4784, 0.5206, 0.2507], ["H", "1a", 0.5042, 0.3047, 0.6889], ["H", "1a", 0.5751, 0.395, 0.1213], ["H", "1a", 0.5892, 0.6018, 0.4104], ["H", "1a", 0.7555, 0.309, 0.7669], ["H", "1a", 0.7279, 1.0029, 0.6258], ["H", "1a", 0.774, 0.3015, 0.3207], ["H", "1a", 0.7815, 0.0193, 0.2285], ["H", "1a", 0.8677, 0.5945, 0.5064], ["H", "1a", 0.8729, 0.8713, 0.1061], ["H", "1a", 1.0116, 0.503, 0.6304], ["H", "1a", 0.9893, 0.9046, 0.7079], ["I", "1a", 0.023, 0.7532, 0.9318], ["I", "1a", 0.1295, 0.3399, 0.8016], ["I", "1a", 0.5616, 0.2421, 0.9335], ["I", "1a", 0.5939, 0.8013, 0.7986], ["Cl", "1a", 0.1958, 0.4611, 0.4291], ["Cl", "1a", 0.318, 0.1404, 0.289], ["Cl", "1a", 0.678, 0.0634, 0.4492], ["Cl", "1a", 0.9175, 0.6895, 0.298]], "relaxed_in": "r²SCAN+rVV10", "starting_structure": "a measured one from the Crystallography Open Database"}, "ground_state": {"method": "r²SCAN+rVV10", "program": "our DFT code", "energy_above_hull_meV_per_atom": 210, "magnetic_order": "none"}, "notes_on_the_results": {"notes": ["The remaining notes are on the crystal's structure and ground state.", "Its volume ends 8% smaller than in the measured structure from which it began. The calculation leaves out thermal and zero-point expansion."]}, "run_times": {"this_property": ["Our DFT code, r²SCAN+rVV10 single point with Bader charges (64 atoms, 60 k-points): 76 s on 16 vCPUs (Intel Xeon)."]}}